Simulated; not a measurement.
{"formula": "EuMg2Sb2", "space_group": "P-3m1", "property": "the f ion's valence, multiplet and levels, and the gap that they leave", "method": {"name": "the Hubbard-I limit, starting from the crystal as relaxed in r²SCAN+rVV10", "program": "Elk 10.2.4; Quantum ESPRESSO 7.5 for the free ion's tabulated level and orbital", "run_in": "PBEsol", "as_run": ["Hubbard-I limit, from all-electron PBEsol without spin in Elk, with Eu's 4f electrons held in its core. The model omits their mixing with the bands, and their crystal field. The count is changed on every Eu at once, so a dilute one's levels may differ."], "by_quantity": ["band gap: PBEsol with Hubbard-I f levels; probably, if the other bands' is wider than in PBEsol", "effective moment of the f ion: the free ion's multiplets, at 300 K", "valence of the f ion: Hubbard-I limit"], "in_general": "All-electron PBEsol holds the f electrons in the core. Half an electron more or fewer gives the energy to gain or lose one. The free ion's multiplets are added, scaled to the lanthanides' measured spectra and ionisation energies (NIST). Mixing, crystal field and relaxation are left out. The loss energy is within 0.4 eV of EuO's and Ce₂O₃'s measured gaps, the gain energy 1 eV under Eu₂O₃'s (arXiv:1203.6771, cond-mat/0503667). Elk gives the crystal's levels, Quantum ESPRESSO the free ion's level and orbital, and TRIQS its multiplets. Our own scripts integrate the orbital's repulsion, add these up and choose the valence.", "caveats": ["The f level, and any gap that it sets, moves by about 0.3 eV with the size of the sphere in which the f electrons are held."]}, "notes": ["Hubbard-I limit, from all-electron PBEsol without spin in Elk, with Eu's 4f electrons held in its core. The model omits their mixing with the bands, and their crystal field. The count is changed on every Eu at once, so a dilute one's levels may differ.", "The free ion's ground multiplet is ⁸S7/2, with g = 1.99 and a saturated moment of 7.0 μB, and the next lies 3.2 eV higher. Its effective moment at 300 K is 7.9 μB."], "values": {"f_ion's_valence_in_the_Hubbard-I_limit": 2, "energy_to_lift_an_f_electron_into_the_empty_bands_in_the_Hubbard-I_limit_in_eV": 1.7, "energy_to_bring_an_electron_from_the_filled_bands_into_the_f_shell_in_the_Hubbard-I_limit_in_eV": null, "gap_in_the_Hubbard-I_limit_where_it_is_zero_or_a_4f_level_sets_it_in_eV": "1.7 (probably, if the other bands' is wider than in PBEsol)", "PBEsol_gap_of_the_bands_other_than_f_at_the_valence_in_the_Hubbard-I_limit_in_eV": 0.6, "free_f_ion's_effective_moment_at_300_K_in_μB": 7.9}, "structure": {"cell": {"a": 4.684, "c": 7.655}, "sites": [["Eu", "1a", 0, 0, 0], ["Mg", "2d", "1/3", "2/3", 0.3695], ["Sb", "2d", "1/3", "2/3", 0.7487]], "relaxed_in": "r²SCAN+rVV10", "starting_structure": "a measured one from the Crystallography Open Database"}, "notes_on_the_results": {"notes": ["Eu is divalent here, with seven 4f electrons. For each Eu, it would cost 1.7 eV to lift one into the empty bands. The cost of adding one to a divalent ion is too high to be calculated.", "With divalent Eu, the other bands have a gap of 0.6 eV, which PBEsol usually makes 1 to 2 eV too small. Since the other bands' true gap is wider, the smallest is probably that from 4f to the empty bands, here 1.7 eV."], "on_the_method": {"caveats": ["Since the other bands' true gap is wider, the smallest is probably that from 4f to the empty bands, here 1.7 eV."]}}, "run_times": {"this_calculation": ["Elk, PBEsol all-electron ground state with f electrons in the core, 2 runs (5 atoms): 23 s each on 16 vCPUs (Intel Xeon)."]}}